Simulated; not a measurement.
{"formula": "Pd3CrTe8", "space_group": "C2/m", "property": "magnetic ground state among collinear orders", "method": {"name": "r²SCAN+rVV10", "program": "dft", "known_error": "On metals of V to Ni other than oxides and halides in our tests, it told rightly whether a magnet has a net moment or is an antiferromagnet in 82 of 96, made strong magnets' net moments 14% too large on average, and gave moments to 13 of 22 that have no magnetic order. Its competing phases and elements may have used any of our builds. Put on one zero, their energies agreed within 0.13 meV per atom in nine of ten, but about one magnetic run in fifty ended in another state."}, "notes": ["The moments are spins alone, and a site's is that within a sphere whose radius is about 0.4 of its atom's shortest bond.", "A label such as Te2 counts that element's sites, in the structure's order.", "The values with spin–orbit coupling rest on a further run, with no atom moved and the spins started along c. All the others leave it out.", "Plain r²SCAN's moments in the antiferromagnetic metals that we tested were about right where the measured ones are large, but 1 to 2 μB too high where those are about 2 μB or less. Plain r²SCAN also gives moments, small or large, to many metals that have no magnetic order."], "caution": "Some of these results are doubtful; see the notes after them.", "values": {"magnetic_order": "antiferromagnetic", "kind_of_order_is_decided_in_this_method": true, "net_moment_μB_per_formula_unit": 0.0, "site_moments_μB": {"Cr": [3.01, -3.01], "Te2": [0.08, -0.08], "Te3": [0.06, -0.06]}, "with_spin_orbit": {"sizes_of_spin_moments_μB": {"Cr": 3.02}}, "without_it_on_the_same_k_points": {"sizes_of_spin_moments_μB": {"Cr": 3.01}}, "list_of_orders": [{"order": "the ground state's order (spins opposed in all of the Cr–Cr pairs at 6.70 Å and all at 8.05 Å)", "energy_meV_per_magnetic_atom": -31}, {"order": "spins opposed in none of the Cr–Cr pairs at 6.70 Å and all at 8.05 Å", "energy_meV_per_magnetic_atom": -19.5}, {"order": "spins opposed in half of the Cr–Cr pairs at 6.70 Å and half at 8.05 Å", "energy_meV_per_magnetic_atom": -19.5}, {"order": "spins opposed in all of the Cr–Cr pairs at 6.70 Å and none at 8.05 Å", "energy_meV_per_magnetic_atom": -14.7}, {"order": "parallel spins", "energy_meV_per_magnetic_atom": 0}]}, "structure": {"cell": {"a": 10.67, "b": 8.068, "c": 8.751, "beta": 127.24}, "sites": [["Pd", "2a", 0, 0, 0], ["Pd", "4f", 0.25, 0.25, 0.5], ["Cr", "2b", 0, 0.5, 0], ["Te", "4i", 0.0398, 0, 0.336], ["Te", "4i", 0.4583, 0, 0.6647], ["Te", "8j", 0.2142, 0.2503, 0.1621]], "relaxed_in": "r²SCAN+rVV10", "starting_structure": "a calculated one from the Alexandria database"}, "ground_state": {"method": "r²SCAN+rVV10", "program": "dft", "energy_above_hull_meV_per_atom": 12}, "notes_on_the_results": {"notes": ["By their coarse meshes of k-points, the list's energies can be several meV off.", "Spins are opposed in all of the Cr–Cr pairs at 6.69 Å and in all at 8.05 Å. The spins form alternating (100) layers, 4.2 Å apart. With its spins parallel, the net moment is 2.87 μB per formula unit, which counts the spin outside the spheres too.", "This is the lowest state found from six collinear starts. The list's distances and energies, per Cr, are from rougher runs with fewer k-points, on the structure relaxed from parallel spins. With the two compared states relaxed and with the full k-points, this state lies 35 meV per Cr below parallel spins. The list leaves out the state without moments, which lies at +1764."]}}